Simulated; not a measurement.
{"formula": "SnGeAs2", "space_group": "Ima2", "property": "relaxed structure and formation energy", "method": {"name": "r²SCAN", "program": "dft", "known_error": "On compounds other than oxides and halides in our tests, it missed measured formation enthalpies by 0.06 eV per atom and volumes by 1.6% on average. Its competing phases and elements may have used any of our builds. Put on one zero, their energies agreed within 0.13 meV per atom in nine of ten, but about one magnetic run in fifty ended in another state."}, "notes": ["A learned potential took the relaxation's first steps, and DFT finished it. No distortion of lower symmetry was looked for, except any that an order of spins or orbitals brings, so the crystal may be unstable against one.", "The values with spin–orbit coupling rest on a further run, with no atom moved. All the others leave it out.", "The hull is built from a list of measured and predicted phases of these elements, in the same method. Most of those were relaxed by a learned potential and then loosely by DFT, which in a few left the potential's cell as it was.", "The states at the Fermi level are averaged over about 0.1 eV.", "A label such as As1 counts that element's sites, in the structure's order.", "Our list of phases has no other structure of this formula, so none was compared.", "r²SCAN puts grey tin, the reference for Sn, about 0.1 eV per atom too far below white tin, the metal (against the real difference in Mehl et al., arXiv:2010.07168). So a metal's formation energy can be about 0.1 eV too high for each Sn atom, as our fit to measured intermetallics also finds, with a wide scatter. That changes its energy above the hull only where elemental Sn is a competing phase."], "values": {"formation_energy_eV_per_atom": 0.033, "energy_above_hull_meV_per_atom": 102, "cohesive_energy_eV_per_atom": 3.19, "band_gap_eV": 0.0, "states_at_fermi_level_per_eV_per_atom": 0.3, "unenhanced_sommerfeld_coefficient_mJ_per_K2_per_mol_of_atoms": 0.71, "density_g_per_cm3": 6.22, "volume_Å3_per_atom": 22.77, "magnetic_order": "none", "formation_energy_with_spin_orbit_eV_per_atom": 0.035, "band_gap_with_spin_orbit_eV": 0.0, "states_at_fermi_level_with_spin_orbit_per_eV_per_atom": 0.3, "dimensions_of_bonding": 3, "is_polar": true, "nearest_neighbours_Å": {"Ge–As": 2.52, "Sn–As": 2.68}, "neighbours": {"Sn": "5 As at 2.68 to 2.84 Å [SnAs₅ square pyramid]", "Ge": "5 As at 2.52 to 2.74 Å [GeAs₅ square pyramid]", "As1": "3 Ge (1 at 2.66 and 2 at 2.74 Å) and 2 Sn at 2.68 and 2.81 Å", "As2": "2 Ge at 2.52 and 2.72 Å and 3 Sn (2 at 2.78 and 1 at 2.84 Å)"}, "shortest_distances_of_other_pairs_Å": {"Ge–Ge": 3.82, "Sn–Sn": 3.83, "Sn–Ge": 3.85}, "lowest_mixture_of_other_formulas": [{"formula": "GeAs", "space_group": "C2/m", "share_of_atoms": 0.5, "formation_energy_eV_per_atom": -0.061, "structure_is_from": "the Materials Project"}, {"formula": "SnAs", "space_group": "C2/m", "share_of_atoms": 0.5, "formation_energy_eV_per_atom": -0.077, "structure_is_by_analogy": true}], "energy_above_that_mixture_meV_per_atom": 102}, "structure": {"cell": {"a": 5.425, "b": 10.861, "c": 6.183}, "sites": [["Sn", "4b", 0.25, 0.1248, 0], ["Ge", "4b", 0.25, 0.6239, 0.0025], ["As", "4b", 0.25, 0.1188, 0.566], ["As", "4b", 0.25, 0.6312, 0.5959]], "relaxed_in": "r²SCAN", "before_relaxation": {"source": "a calculated one from the Alexandria database", "space_group": "Ima2", "cell": {"a": 5.524, "b": 10.811, "c": 6.282}, "sites": [["Sn", "4b", 0.25, 0.1246, 0], ["Ge", "4b", 0.25, 0.6252, 0.0041], ["As", "4b", 0.25, 0.1182, 0.5672], ["As", "4b", 0.25, 0.6323, 0.5979]]}}, "notes_on_the_results": {"notes": ["Through its 5 As, Sn shares edges with 2 Sn and 2 Ge, and corners with 4 Sn (Sn–As–Sn 97 to 155°) and 8 Ge. Through its 5 As, Ge shares edges with 2 Sn and 2 Ge, and corners with 8 Sn and 4 Ge (Ge–As–Ge 104 to 163°).", "The formation energy is relative to grey Sn, diamond Ge and black As (not its usual form).", "No moments survive from a start with parallel spins."]}, "run_times": {"relaxation_and_ground_state": ["The learned potential PET-MAD, first guess at the structure, which DFT may not use (8 atoms): 13 s on 4 vCPUs (AMD EPYC).", "r²SCAN single point, 4 runs (8 atoms): from 14 s (200 k-points, light settings) to 46 s (576 k-points) on 4 vCPUs (Intel Xeon), summing to 1.7 min.", "r²SCAN relaxation (8 atoms, 240 k-points, 6 steps): 6 s on 16 vCPUs (AMD EPYC).", "r²SCAN single point with band energies (8 atoms, 256 k-points, bands at 195 k-points): 9 s on 16 vCPUs (AMD EPYC).", "r²SCAN single point with density of states (8 atoms, 135 k-points, 1,080-point k-mesh for the density of states): 20 s on 16 vCPUs (Intel Xeon).", "r²SCAN+SOC single point with density of states (8 atoms, 135 k-points, 1,080-point k-mesh for the density of states): 47 s on 16 vCPUs (Intel Xeon).", "Together these used 29 vCPU-minutes."]}}